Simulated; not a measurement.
{"formula": "Mg3ZnAl", "space_group": "C2/m", "property": "Bader charges", "method": {"name": "r²SCAN, with Bader's analysis of the density", "program": "our DFT code", "known_error": "In our tests on over 100 crystals, our DFT code's and VASP's mean charges of an element differed by 0.01 e in the median, and by about 0.3 e at most, in perchlorates, where our DFT code's match a calculation with all the electrons."}, "notes": ["Sites are numbered by element in the order of the structure's list, and are given only where an element's atoms differ by 0.05 e or more.", "A Bader charge is not an oxidation state: in a salt it's usually smaller, and in an alloy it also counts how the atoms share the space.", "Our own script averages the atoms' charges, and gives any maximum of the density on a bond between two like atoms of a non-metal or metalloid to those atoms.", "Electrons between the atoms, as in an electride, count as an atom's unless the density has a maximum there."], "values": {"mean_charges_e": {"Mg": 1.37, "Zn": -2.07, "Al": -2.04}, "charges_of_unlike_sites_e": {"Mg1": 1.38, "Mg2": 1.43, "Mg3": 1.3}, "mean_basin_volumes_Å3": {"Mg": 8.6, "Zn": 33.6, "Al": 40.0}}, "structure": {"cell": {"a": 10.325, "b": 4.543, "c": 8.509, "beta": 93.64}, "sites": [["Mg", "4i", 0.0863, 0, 0.3461], ["Mg", "4i", 0.1367, 0, 0.9234], ["Mg", "4i", 0.3928, 0, 0.3546], ["Zn", "4i", 0.2504, 0, 0.6195], ["Al", "4i", 0.4162, 0, 0.872]], "relaxed_in": "r²SCAN", "starting_structure": "a calculated one from the Alexandria database"}, "ground_state": {"method": "r²SCAN", "program": "our DFT code", "energy_above_hull_meV_per_atom": 78, "magnetic_order": "none"}, "run_times": {"this_property": ["Our DFT code, r²SCAN single point with Bader charges (10 atoms, 450 k-points): 11 s on 16 vCPUs (AMD EPYC)."]}}